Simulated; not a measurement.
{"formula": "Sr3Ta2O8", "space_group": "C2/c", "property": "Seebeck coefficient against doping and temperature", "of": {"carriers": "holes"}, "method": {"name": "Boltzmann equation at a constant relaxation time, on r²SCAN's bands with spin–orbit coupling", "program": "The DFT code and BoltzTraP2 26.3.1", "known_error": "In our only tests with gaps over 1 eV in r²SCAN, on three oxides and TiCoSb, whose gaps reach 2.2 eV, it fell short of all 14 measured coefficients, typically by a third. Our checks add no k-points between the lines that a note describes, so a value can occasionally be off by several times what they show, above all where many bands cross near an edge, as in a supercell."}, "notes": ["Each mass is that of one parabolic band with as many holes and the same conductivity or Seebeck coefficient.", "While one sign of carrier conducts, the coefficient depends on how the relaxation time changes with energy, and not on its length. The second set of values has scattering in proportion to the density of states, which in doped crystals missed measurements by more, nearly always falling short, and sometimes had the wrong sign.", "Doping only moves the Fermi level in the static crystal's bands, which is crude at 10²¹ per cm³. Phonon drag and polarons are left out, and whether the crystal can be so doped or so heated isn't calculated.", "The remaining notes are on the crystal's structure and ground state.", "In a wide-gap oxide of Ti, V, Nb, Ta, Mo or W, the gap in r²SCAN is typically 0 to 15% below the measured edge of absorption, by our tests."], "caution": "Some of these results are doubtful; see the notes after them.", "values": {"net_doping_per_cm3": [1e+18, 1e+19, 1e+20, 1e+21], "seebeck_coefficient_microvolt_per_K": {"300 K": [750, 552, 353, 149], "600 K": [782, 584, 385, 182], "900 K": [809, 610, 412, 211]}, "seebeck_coefficient_with_scattering_by_density_of_states_microvolt_per_K": {"300 K": [755, 556, 358, 161], "600 K": [788, 590, 391, 188], "900 K": [810, 612, 413, 212]}, "seebeck_coefficient_by_axis_microvolt_per_K": {"best conducting": {"300 K": [755, 556, 357, 152], "600 K": [780, 581, 382, 178], "900 K": [798, 599, 400, 198]}, "second": {"300 K": [724, 526, 327, 127], "600 K": [795, 596, 398, 205], "900 K": [855, 657, 459, 265]}, "third": {"300 K": [null, null, null, null], "600 K": [null, null, null, null], "900 K": [null, null, null, null]}}, "conductivity_over_relaxation_time_1e18_per_ohm_m_s": {"300 K": [0.0033, 0.033, 0.33, 2.9], "600 K": [0.0022, 0.022, 0.22, 2.0], "900 K": [0.0016, 0.016, 0.16, 1.5]}, "conductivity_over_relaxation_time_by_axis_1e18_per_ohm_m_s": {"best conducting": {"300 K": [0.0082, 0.082, 0.81, 7.5], "600 K": [0.0056, 0.056, 0.56, 5.1], "900 K": [0.004, 0.04, 0.4, 3.6]}, "second": {"300 K": [0.0015, 0.015, 0.14, 1.2], "600 K": [0.00092, 0.0092, 0.091, 0.82], "900 K": [0.00078, 0.0078, 0.078, 0.74]}, "third": {"300 K": [null, null, null, null], "600 K": [null, null, null, null], "900 K": [null, null, null, null]}}, "fermi_level_below_the_valence_band_top_eV": {"300 K": [-0.18, -0.12, -0.06, 0.01], "600 K": [-0.4, -0.28, -0.16, -0.03], "900 K": [-0.63, -0.45, -0.27, -0.08]}, "conductivity_mass_in_electron_masses": {"300 K": [8.6, 8.6, 8.7, 9.6], "600 K": [13, 13, 13, 14], "900 K": [17, 17, 17, 19]}, "seebeck_mass_in_electron_masses": {"300 K": [7.3, 7.3, 7.2, 6.0], "600 K": [4.7, 4.7, 4.6, 4.1], "900 K": [3.8, 3.8, 3.8, 3.5]}, "highest_power_factor_over_relaxation_time_1e10_W_per_m_K2_s": {"300 K": 7.1, "600 K": 6.7, "900 K": 6.7}, "doping_at_that_power_factor_per_cm3": {"300 K": 6e+20, "600 K": 9e+20, "900 K": 1e+21}, "seebeck_coefficient_at_that_power_factor_microvolt_per_K": {"300 K": 194, "600 K": 196, "900 K": 211}, "gap_of_these_bands_eV": 4.44}, "structure": {"cell": {"a": 9.884, "b": 9.082, "c": 9.61, "beta": 112.72}, "sites": [["Sr", "4e", 0, 0.2393, 0.25], ["Sr", "8f", 0.1845, 0.0534, 0.0027], ["Ta", "8f", 0.0668, 0.357, 0.6228], ["O", "8f", 0.0467, 0.4499, 0.4134], ["O", "8f", 0.0552, 0.1774, 0.5208], ["O", "8f", 0.1199, 0.2914, 0.8459], ["O", "8f", 0.2311, 0.0886, 0.297]], "relaxed_in": "r²SCAN", "starting_structure": "a calculated one from the Alexandria database"}, "ground_state": {"method": "r²SCAN", "program": "dft", "energy_above_hull_meV_per_atom": 68, "magnetic_order": "none"}, "notes_on_the_results": {"notes": ["The holes are so heavy that they may hop rather than move in bands, which the calculation assumes.", "The bands have a gap of 4.44 eV, against a gap of 4.46 eV without spin–orbit coupling.", "Within 0.3 eV of their top, the valence bands have maxima at Γ (one valley), at the zone-boundary point k = (0.5, 0.5, 0) (one valley, 0.12 eV lower) and at Γ (one valley, 0.23 eV lower). Here k is in the reciprocal axes of the conventional cell. Valleys with a barrier of under 15 meV between them count as one. Where two bands cross, the interpolation can make the crossing look like a valley.", "The sums count the calculated bands' states within 1.2 eV of the band edges, with BoltzTraP2's limit on the Fermi function's argument (fd._FD_XMAX) set to 60. For the second set, our script finds the mean squared velocity at each energy in bins of 0.005 meV, on up to eight randomly shifted k-meshes.", "BoltzTraP2 interpolated the bands from 418 k-points that symmetry leaves distinct, and misses further points near the edges by about 1 meV. The crystal's lattice planes lie up to 8.9 Å apart, so each k-point near a band edge was put on a line of 12 across the zone, at right angles to those planes. As a check, the sums were repeated with lines of half as many, and with a Fourier series that is smoother from one line to the next, each time with other random shifts. That changes the given tables of Seebeck coefficients and conductivities by 4% or less, with a coefficient's size taken as at least 86 μV/K and at most 500. Any that it changes by over 5%, or doesn't give, is null, as is an axis's coefficient wherever its conductivity is. So is any mass or power factor that rests on one, or itself changes by over 10%, or whose best doping isn't settled.", "The values without an axis are for grains of all orientations side by side. In so low a symmetry the axes are the conductivity's principal ones, which are found anew at each doping and temperature. It can conduct under 5% as well along the third as it does at best, so the coefficient there is of little use.", "The highest power factor is sought among the dopings of 10¹⁷ to 10²¹ per cm³ that give the coefficient the carriers' own sign, and leave the Fermi level within 0.5 eV of the gap. At 900 K it is still rising at one of those limits."]}, "run_times": {"this_property": ["r²SCAN+SOC single point with band energies, 2 runs (26 atoms, 30 k-points): 47 s (bands at 33 k-points) and 2.3 min (bands at 129 k-points) on 16 vCPUs (AMD EPYC).", "r²SCAN+SOC single point with band energies, 2 runs (26 atoms, 30 k-points, bands at 147 k-points): 4.5 to 6.2 min each on 16 vCPUs (Intel Xeon).", "BoltzTraP2, band interpolation and Boltzmann transport, 3 runs (26 atoms, 25 bands): from 19 s (418 irreducible k-points) to 25 s (210 irreducible k-points) on 4 vCPUs (AMD EPYC), summing to 68 s.", "BoltzTraP2, band interpolation and search for valleys (26 atoms, 25 bands, 130 irreducible k-points): 2 s on 4 vCPUs (AMD EPYC).", "Together these used 3.7 vCPU-hours."]}}